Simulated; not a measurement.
{"formula": "ScS0.233As0.767", "space_group": "Fm-3m", "property": "random alloy", "of": {"alloy": "ScS1-xAsx", "x": 0.767}, "method": {"name": "r²SCAN on a special quasirandom cell of 60 atoms, at 0 K and without the entropy of mixing", "program": "The DFT code, and icet 4.0 for the arrangement", "known_error": "We have no test on such alloys, and in our tests on eight alloys of two metals, the mixing energy missed the measured or fitted one by 17 meV per atom on average, and by 48 in Cu–Au."}, "notes": ["Neither end member was found to have moments, and the cell was calculated without spin.", "The distances are means over each shared site's 6 nearest atoms.", "The formation energy is relative to hcp Sc (ferromagnetic in r²SCAN, unlike the real metal; the moments lower that metal by about 40 meV per Sc atom), black As (not its usual form) and orthorhombic S₈."], "structure": {"cell": {"a": 5.417}, "sites": [["Sc", "4a", 0, 0, 0], [{"S": 0.233, "As": 0.767}, "4b", 0.5, 0.5, 0.5]], "relaxed_in": "r²SCAN", "starting_structure": "one between the relaxed ScS and ScAs, both begun in the structure of ScS, which is a calculated one from the Materials Project"}, "values": {"mixing_energy_meV_per_atom": -26.0, "interaction_parameter_eV_per_shared_site": -0.291, "formation_energy_eV_per_atom": -1.739, "density_g_per_cm3": 4.59, "volume_Å3_per_atom": 19.87, "volume_above_vegards_law_percent": 0.3, "mean_nearest_neighbour_distances_Å": {"Sc–S": 2.71, "Sc–As": 2.71}}, "ground_state": {"method": "r²SCAN", "program": "dft", "energy_above_hull_meV_per_atom": 4}, "notes_on_the_results": {"notes": ["Among measured and predicted phases the hull is of Sc5As4S (I4/m) and Sc3As2S (Immm), and lies 30 meV per atom below the end members in this structure, from which the mixing energy is taken.", "The mixing energy takes the end members on the cell's own k-points, and would be −26.0 meV per atom with them on their usual meshes. In our tests on small cells of metals, the k-points left errors of up to 4 meV per atom in the mixing energy.", "The structure is the supercell's average, in ScS's symmetry, and the atoms lie up to 0.04 Å from its sites. A learned potential took the relaxation's first steps, and DFT finished it."]}, "run_times": {"this_property": ["r²SCAN single point, 4 runs (2 atoms): from 3 s (12×12×12 k-mesh, spin-polarised, light settings) to 4 s (6×6×6 k-mesh, spin-polarised) on 4 vCPUs (AMD EPYC), summing to 13 s.", "r²SCAN relaxation, 2 runs (2 atoms, 4 steps): 4 s (14×14×14 k-mesh) and 5 s (18×18×18 k-mesh) on 4 vCPUs (AMD EPYC).", "r²SCAN single point with band energies (2 atoms, 11×11×11 k-mesh, bands at 199 k-points): 4 s on 4 vCPUs (AMD EPYC).", "The learned potential PET-MAD, first guess at the structure, which DFT may not use (2 atoms): 18 s on 4 vCPUs (AMD EPYC).", "r²SCAN single point, 6 runs (2 atoms): from 4 s (11×11×11 k-mesh, light settings) to 12 s (2,880 k-points) on 4 vCPUs (AMD EPYC), summing to 39 s.", "r²SCAN single point (60 atoms, 96 k-points): 3.6 min on 16 vCPUs (AMD EPYC).", "r²SCAN relaxation, 2 runs (2 atoms, 4 steps): 8 s (13×13×13 k-mesh) and 9 s (17×17×17 k-mesh) on 4 vCPUs (AMD EPYC).", "r²SCAN relaxation (60 atoms, 36 k-points, 4 steps): 2.6 min on 16 vCPUs (AMD EPYC).", "r²SCAN single point with band energies (2 atoms, 10×10×10 k-mesh, bands at 177 k-points): 4 s on 4 vCPUs (AMD EPYC).", "The learned potential PET-MAD, relaxations of the shaken end members, with the choice of their supercell (60 atoms): 26 s on 4 vCPUs (Intel Xeon).", "icet and the learned potential PET-MAD, search for a special quasirandom structure, and its relaxation to start DFT from (60 atoms): 20 s on 4 vCPUs (Intel Xeon).", "Together these used 1.8 vCPU-hours.", "Its runs, timed or not, include those on its pure end members."]}}